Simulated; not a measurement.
{"material": "amorphous Si₀.₈Ga₀.₂O₁.₉ on monolayer WS₂", "family": "amorphous insulators on monolayer channels", "design": {"channel": "WS2", "host": "Si", "guest": "Ga", "share": 0.2, "nitrogen": 0}, "what": "one periodic stack of amorphous Si₀.₈Ga₀.₂O₁.₉ and monolayer WS₂, with two interfaces", "formula": "Ga8W12H8O80S24Si32", "method": "A stack is periodic, with one perfect trigonal prismatic sheet of 12 formula units between the two faces of a film of the insulator. The film was melted and quenched alone by the learned potential PET-MAD, with every mass set to 25 u, and four hydrogens on each face, which extra anions balance (two H₂O in an oxide). Restraints kept it within 21 Å, the anions apart, and each hydrogen on an anion near its face. That potential, with D3's dispersion, laid the sheet on the film and set the stack's height. Then r²SCAN+rVV10 relaxed its atoms for up to about eight steps at Γ, and r²SCAN at one other k-point lined up the sheet and the film's middle by the potentials at their atoms. The insulator's edges are medians over 6 cells of the glass alone, which PET-MAD quenched and r²SCAN relaxed. They are from PBE0 with 1/ε∞ of exact exchange, in one snapshot of PET-MAD's zero-point and 300 K vibrations. The sheet is cut from the 2H crystal, as r²SCAN+rVV10 relaxes that. Its edges are the free sheet's in HSE06, each moved as spin–orbit coupling moves r²SCAN's. The code is our DFT code, but for the crystal, the spin–orbit shifts and the glass's ε∞, which are VASP's.", "check_against_measurements": {"summary": "This method failed its check, against 20 barriers for holes by photoemission on MoS₂ and WS₂ of one or more layers. A change of insulator was 1.31 eV off (root mean square), where 0.5 was allowed and predicting no change gives 1.28. The values were 1.0 eV off, and the worst, one each of TiO₂ and ZnO, 2.5 eV. Three changes of channel on silica were 0.95 eV off, against 0.57. Six conduction edges by internal photoemission were from 0.4 eV too low to 1.4 eV too high. These figures are from before hydrogen was tethered to the anions in the melt. The channel's gap, which the barrier for electrons subtracts, is unchecked, as are the density, the permittivity and the bonds.", "properties": {}}, "caveats": ["The barriers rest on the dipoles of the film's faces, which the potential and the assumed amount of hydrogen set, and the standard errors leave that out. The potential feels no long-range field, and nothing keeps a film unpolarised. So a stack's barriers are for the film's middle, between faces whose own can differ by 2 eV. An insulator that is grown on a sheet may meet it quite differently, and its screening of the sheet's gap isn't included.", "A stack has a gap if r²SCAN gives it over 0.3 eV at its one k-point. The others are averaged in, and the mean is unsound if they are the majority.", "By our own rule, a cell is partly crystallised if its cations' strongest Bragg peak is over half a perfect crystal's. Glassy ones have 0.15 to 0.4 of it, and some lie between.", "The hybrid's gaps of these glasses can miss those of real films by about 2 eV either way. Silica's is 9.9 eV against a measured 8.9 (Afanas'ev and Stesmans, 2000).", "The quick quench leaves defects in some films, such as molecules of water, or silicon with under four anions."], "against_photoemission": "This very pair wasn't compared. In the check's SiO₂ on monolayer WS₂, the barrier for holes is 0.97 eV above one group's measured value. In the check's SiO₂ on multilayer WS₂, the insulator's conduction edge over the channel's valence edge is 0.59 eV above one group's measured value, and the barrier for holes is 0.85 eV above one group's measured value. This design may miss by another amount.", "this_stack": {"electron_barrier_ev": 1.03, "hole_barrier_ev": 5.098, "r2scan_gap_at_one_k_point_ev": 2.406}, "mean_of_all_stacks": {"electron_barrier_ev": 1.771, "hole_barrier_ev": 4.358, "percent_with_a_gap": 93.75}, "partly_crystallised": false, "strongest_bragg_peak_of_the_cations": 0.283, "closest_pair_across_without_hydrogen": {"atoms": "S–O", "angstrom": 2.94}, "hydrogens_on_no_anion": 0, "oxygens_with_two_or_more_hydrogens": 1, "silicons_with_under_four_anions": 0, "quench_ps": 14.1, "structure_from_learned_potential": {"lattice_angstrom": [[10.97, 0.0, 0.0], [-5.485, 9.5, 0.0], [0.0, 0.0, 26.698]], "sites_fractional": [["W", 0.1732, 0.6631, 0.0631], ["S", 0.8379, 0.3286, 0.0058], ["S", 0.8389, 0.3307, 0.122], ["W", 0.3389, 0.9964, 0.063], ["S", 0.0058, 0.662, 0.0046], ["S", 0.0046, 0.6623, 0.1205], ["W", 0.1723, 0.1634, 0.0628], ["S", 0.8391, 0.8299, 0.0046], ["S", 0.84, 0.83, 0.1215], ["W", 0.3396, 0.4966, 0.0639], ["S", 0.0057, 0.1641, 0.0047], ["S", 0.0062, 0.1629, 0.1218], ["W", 0.5056, 0.83, 0.0632], ["S", 0.1738, 0.4962, 0.0058], ["S", 0.172, 0.4971, 0.1222], ["W", 0.5054, 0.3302, 0.0633], ["S", 0.1726, 0.9965, 0.0042], ["S", 0.172, 0.997, 0.1209], ["W", 0.6721, 0.6632, 0.0632], ["S", 0.3389, 0.3306, 0.0048], ["S", 0.3382, 0.3286, 0.122], ["W", 0.839, 0.9965, 0.0632], ["S", 0.5049, 0.6627, 0.0048], ["S", 0.5064, 0.6644, 0.122], ["W", 0.6714, 0.1628, 0.0637], ["S", 0.3387, 0.8296, 0.0045], ["S", 0.3387, 0.8304, 0.1215], ["W", 0.8376, 0.4957, 0.0631], ["S", 0.5056, 0.1634, 0.0049], ["S", 0.5042, 0.163, 0.1219], ["W", 0.0056, 0.8299, 0.0627], ["S", 0.6721, 0.4966, 0.0046], ["S", 0.6723, 0.4969, 0.1217], ["W", 0.0058, 0.3296, 0.0637], ["S", 0.6724, 0.9973, 0.0049], ["S", 0.6722, 0.9965, 0.1219], ["O", 0.1509, 0.4638, 0.3575], ["O", 0.7239, 0.4831, 0.8041], ["O", 0.4488, 0.2193, 0.6515], ["Si", 0.4188, 0.3282, 0.6863], ["Si", 0.4286, 0.6152, 0.6911], ["Si", 0.6898, 0.4418, 0.4713], ["Si", 0.1364, 0.8909, 0.2646], ["O", 0.3314, 0.7399, 0.3392], ["O", 0.032, 0.7987, 0.4171], ["Si", 0.1094, 0.3306, 0.7895], ["O", 0.003, 0.1046, 0.7287], ["O", 0.1269, 0.3141, 0.4383], ["O", 0.1495, 0.4468, 0.8328], ["Si", 0.1485, 0.3602, 0.3071], ["O", 0.794, 0.0352, 0.6281], ["Si", 0.2461, 0.7635, 0.6813], ["O", 0.3602, 0.8099, 0.5115], ["O", 0.4719, 0.081, 0.5761], ["O", 0.4178, 0.5419, 0.3651], ["O", 0.7514, 0.7091, 0.3069], ["Ga", 0.0333, 0.4814, 0.7077], ["O", 0.4751, 0.7948, 0.4284], ["Si", 0.5271, 0.6489, 0.7954], ["Si", 0.7135, 0.833, 0.7184], ["O", 0.8437, 0.8622, 0.6824], ["O", 0.212, 0.591, 0.4452], ["O", 0.3676, 0.294, 0.4346], ["Si", 0.1053, 0.4411, 0.4194], ["O", 0.8678, 0.8682, 0.5829], ["O", 0.6569, 0.3235, 0.4268], ["Si", 0.3654, 0.7028, 0.472], ["O", 0.7746, 0.7578, 0.4021], ["O", 0.2619, 0.2203, 0.7049], ["Si", 0.8918, 0.5638, 0.7895], ["O", 0.0846, 0.0498, 0.4327], ["O", 0.929, 0.1219, 0.4936], ["Si", 0.8472, 0.6368, 0.293], ["O", 0.5106, 0.5072, 0.819], ["O", 0.9805, 0.7362, 0.7786], ["Si", 0.1529, 0.9472, 0.4399], ["Ga", 0.3439, 0.9118, 0.3484], ["Si", 0.7594, 0.0394, 0.4858], ["O", 0.6022, 0.5248, 0.4674], ["O", 0.2927, 0.9949, 0.4038], ["Ga", 0.6662, 0.2272, 0.5515], ["Si", 0.7539, 0.1522, 0.647], ["Si", 0.27, 0.1598, 0.8222], ["O", 0.0107, 0.4357, 0.9164], ["O", 0.9426, 0.3916, 0.4174], ["O", 0.2044, 0.9991, 0.7994], ["O", 0.8936, 0.4756, 0.7424], ["O", 0.0121, 0.2442, 0.2794], ["Ga", 0.0376, 0.0914, 0.2977], ["O", 0.1978, 0.25, 0.8016], ["Si", 0.7706, 0.8262, 0.3481], ["Si", 0.8774, 0.1351, 0.7404], ["O", 0.2722, 0.506, 0.2818], ["Si", 0.5159, 0.5421, 0.5146], ["O", 0.4733, 0.2696, 0.3497], ["O", 0.1603, 0.8283, 0.2125], ["O", 0.4331, 0.1583, 0.4877], ["O", 0.4314, 0.3812, 0.5345], ["O", 0.7812, 0.2655, 0.6047], ["Si", 0.8738, 0.7312, 0.4386], ["Si", 0.4504, 0.0724, 0.6382], ["O", 0.2402, 0.1435, 0.8822], ["O", 0.837, 0.5648, 0.4434], ["O", 0.0947, 0.0109, 0.2531], ["O", 0.5254, 0.0196, 0.3748], ["Si", 0.0781, 0.1668, 0.4683], ["O", 0.2058, 0.2615, 0.3319], ["O", 0.6354, 0.8513, 0.3486], ["O", 0.6831, 0.7397, 0.7691], ["Ga", 0.8249, 0.438, 0.3889], ["O", 0.1918, 0.1902, 0.5115], ["O", 0.2805, 0.9595, 0.296], ["Si", 0.5565, 0.4037, 0.7915], ["Ga", 0.3791, 0.3572, 0.3683], ["O", 0.7014, 0.8884, 0.5133], ["O", 0.1865, 0.9288, 0.4969], ["O", 0.4107, 0.603, 0.7518], ["O", 0.5847, 0.7459, 0.6805], ["Ga", 0.3618, 0.9747, 0.5195], ["Si", 0.8886, 0.9593, 0.6318], ["O", 0.5885, 0.0787, 0.6634], ["O", 0.3337, 0.6808, 0.6722], ["O", 0.7337, 0.9837, 0.739], ["O", 0.09, 0.6343, 0.6673], ["O", 0.5319, 0.3697, 0.2506], ["O", 0.4973, 0.738, 0.8377], ["O", 0.0563, 0.0703, 0.6375], ["O", 0.8637, 0.7779, 0.4946], ["Si", 0.5914, 0.921, 0.394], ["Si", 0.1311, 0.8682, 0.7593], ["Si", 0.7671, 0.7975, 0.5361], ["O", 0.9345, 0.2233, 0.792], ["Ga", 0.4684, 0.1783, 0.4081], ["Si", 0.1119, 0.0838, 0.6948], ["O", 0.9098, 0.9752, 0.3408], ["O", 0.413, 0.5985, 0.4976], ["O", 0.2347, 0.8084, 0.7399], ["Si", 0.3233, 0.5937, 0.336], ["O", 0.8215, 0.5126, 0.3319], ["O", 0.317, 0.9151, 0.6499], ["O", 0.0113, 0.7586, 0.2956], ["O", 0.9712, 0.547, 0.8378], ["O", 0.4414, 0.247, 0.8119], ["O", 0.6333, 0.6486, 0.5533], ["O", 0.8582, 0.2303, 0.6958], ["O", 0.4133, 0.4694, 0.6663], ["O", 0.1334, 0.4065, 0.7344], ["O", 0.8101, 0.5744, 0.2366], ["O", 0.6759, 0.1135, 0.5054], ["O", 0.1113, 0.9418, 0.7098], ["Si", 0.3538, 0.2541, 0.4942], ["O", 0.5352, 0.3913, 0.7307], ["O", 0.2233, 0.6748, 0.8845], ["Si", 0.0894, 0.5276, 0.8666], ["O", 0.7324, 0.0174, 0.4259], ["O", 0.704, 0.3946, 0.5256], ["H", 0.078, 0.7448, 0.2005], ["H", 0.5144, 0.3227, 0.2832], ["H", 0.4711, 0.4094, 0.2494], ["H", 0.7128, 0.4962, 0.2345], ["H", 0.3094, 0.7028, 0.866], ["H", 0.5514, 0.7577, 0.8679], ["H", 0.2426, 0.0664, 0.8984], ["H", 0.9108, 0.3749, 0.9131]]}, "structure_after_r2scan": {"lattice_angstrom": [[10.97, 0.0, 0.0], [-5.485, 9.5, 0.0], [0.0, 0.0, 26.698]], "sites_fractional": [["W", 0.1797, 0.6517, 0.0651], ["S", 0.8437, 0.3162, 0.0073], ["S", 0.8454, 0.3184, 0.1242], ["W", 0.3454, 0.9848, 0.0652], ["S", 0.0124, 0.651, 0.0062], ["S", 0.0112, 0.6504, 0.1229], ["W", 0.1789, 0.1522, 0.0648], ["S", 0.8454, 0.8186, 0.0064], ["S", 0.8465, 0.8185, 0.1241], ["W", 0.3461, 0.4852, 0.0659], ["S", 0.0119, 0.1523, 0.0063], ["S", 0.0128, 0.1519, 0.1241], ["W", 0.5122, 0.8183, 0.0655], ["S", 0.1809, 0.4852, 0.0071], ["S", 0.179, 0.4853, 0.1244], ["W", 0.512, 0.318, 0.0653], ["S", 0.1793, 0.9854, 0.006], ["S", 0.1788, 0.9861, 0.1233], ["W", 0.6793, 0.6518, 0.0654], ["S", 0.3461, 0.3194, 0.0065], ["S", 0.3453, 0.3176, 0.1243], ["W", 0.846, 0.9852, 0.0653], ["S", 0.5122, 0.6516, 0.0068], ["S", 0.5131, 0.6521, 0.1244], ["W", 0.678, 0.1508, 0.0658], ["S", 0.3461, 0.8183, 0.0064], ["S", 0.3455, 0.8184, 0.1241], ["W", 0.8446, 0.4842, 0.065], ["S", 0.5123, 0.1515, 0.0066], ["S", 0.5111, 0.151, 0.1243], ["W", 0.0124, 0.8186, 0.0648], ["S", 0.6783, 0.4848, 0.0064], ["S", 0.6784, 0.4844, 0.1239], ["W", 0.0126, 0.3187, 0.0654], ["S", 0.6787, 0.9849, 0.0068], ["S", 0.6791, 0.9845, 0.1244], ["O", 0.1484, 0.466, 0.3562], ["O", 0.7217, 0.4847, 0.8036], ["O", 0.4498, 0.2251, 0.6514], ["Si", 0.4165, 0.3322, 0.6864], ["Si", 0.4246, 0.6182, 0.6917], ["Si", 0.686, 0.4452, 0.4704], ["Si", 0.1324, 0.8919, 0.2656], ["O", 0.3279, 0.7433, 0.3388], ["O", 0.0295, 0.8016, 0.4172], ["Si", 0.1097, 0.3381, 0.7879], ["O", 0.0, 0.1084, 0.727], ["O", 0.1221, 0.3168, 0.4371], ["O", 0.1511, 0.4584, 0.8293], ["Si", 0.1472, 0.3638, 0.3051], ["O", 0.7937, 0.041, 0.627], ["Si", 0.2429, 0.7687, 0.6819], ["O", 0.3562, 0.8151, 0.5098], ["O", 0.4683, 0.0852, 0.5757], ["O", 0.4156, 0.5461, 0.3636], ["O", 0.7492, 0.7166, 0.3052], ["Ga", 0.0343, 0.4883, 0.7075], ["O", 0.4728, 0.7988, 0.4276], ["Si", 0.5263, 0.6543, 0.7957], ["Si", 0.7099, 0.8374, 0.718], ["O", 0.8388, 0.8649, 0.6814], ["O", 0.2099, 0.5944, 0.4438], ["O", 0.364, 0.2975, 0.4332], ["Si", 0.1026, 0.4449, 0.4179], ["O", 0.8639, 0.8719, 0.582], ["O", 0.6539, 0.3259, 0.4264], ["Si", 0.3623, 0.7069, 0.4708], ["O", 0.7734, 0.7629, 0.4007], ["O", 0.2598, 0.2205, 0.7039], ["Si", 0.8911, 0.5664, 0.7915], ["O", 0.0806, 0.0529, 0.432], ["O", 0.9251, 0.1258, 0.4931], ["Si", 0.8466, 0.6449, 0.2934], ["O", 0.5109, 0.5131, 0.8194], ["O", 0.9794, 0.739, 0.7799], ["Si", 0.1496, 0.9508, 0.4394], ["Ga", 0.3414, 0.9157, 0.3473], ["Si", 0.7556, 0.0431, 0.4852], ["O", 0.5979, 0.5277, 0.466], ["O", 0.2896, 0.9978, 0.4036], ["Ga", 0.661, 0.2305, 0.5509], ["Si", 0.7524, 0.157, 0.6462], ["Si", 0.2667, 0.1657, 0.8219], ["O", 0.0148, 0.4273, 0.9149], ["O", 0.9405, 0.398, 0.416], ["O", 0.2019, 0.0053, 0.7988], ["O", 0.8979, 0.4794, 0.7447], ["O", 0.0095, 0.2479, 0.2781], ["Ga", 0.0341, 0.0945, 0.2954], ["O", 0.1975, 0.2569, 0.7996], ["Si", 0.7692, 0.8327, 0.3467], ["Si", 0.8762, 0.1407, 0.7394], ["O", 0.269, 0.5111, 0.2804], ["Si", 0.5125, 0.5458, 0.5134], ["O", 0.4725, 0.2722, 0.3492], ["O", 0.153, 0.8184, 0.2163], ["O", 0.4296, 0.1628, 0.4873], ["O", 0.4273, 0.3853, 0.5334], ["O", 0.7776, 0.2694, 0.6036], ["Si", 0.8707, 0.735, 0.4377], ["Si", 0.4486, 0.077, 0.638], ["O", 0.232, 0.1514, 0.8812], ["O", 0.833, 0.5684, 0.4428], ["O", 0.0906, 0.0109, 0.252], ["O", 0.5221, 0.0233, 0.3744], ["Si", 0.0738, 0.1703, 0.4673], ["O", 0.2057, 0.2658, 0.3297], ["O", 0.6332, 0.8565, 0.3479], ["O", 0.6814, 0.7445, 0.7686], ["Ga", 0.8207, 0.4417, 0.388], ["O", 0.1883, 0.1956, 0.5104], ["O", 0.2792, 0.9676, 0.2959], ["Si", 0.5543, 0.4077, 0.792], ["Ga", 0.3786, 0.3618, 0.366], ["O", 0.6973, 0.8918, 0.5126], ["O", 0.1832, 0.9348, 0.4967], ["O", 0.4089, 0.606, 0.7523], ["O", 0.58, 0.7498, 0.6804], ["Ga", 0.3576, 0.9791, 0.5189], ["Si", 0.8859, 0.9627, 0.6311], ["O", 0.5867, 0.0818, 0.6624], ["O", 0.3292, 0.6842, 0.6734], ["O", 0.7319, 0.9891, 0.7382], ["O", 0.0869, 0.6408, 0.6671], ["O", 0.5579, 0.3631, 0.252], ["O", 0.4962, 0.7449, 0.837], ["O", 0.0543, 0.0708, 0.6367], ["O", 0.8598, 0.7819, 0.4935], ["Si", 0.5886, 0.9251, 0.3931], ["Si", 0.1277, 0.872, 0.76], ["Si", 0.7633, 0.801, 0.5352], ["O", 0.9349, 0.2298, 0.7906], ["Ga", 0.4649, 0.1809, 0.4075], ["Si", 0.1088, 0.0853, 0.6942], ["O", 0.9078, 0.9827, 0.34], ["O", 0.4102, 0.6033, 0.4968], ["O", 0.2323, 0.8134, 0.7404], ["Si", 0.3207, 0.5974, 0.3344], ["O", 0.8118, 0.5174, 0.3322], ["O", 0.3153, 0.9202, 0.6503], ["O", 0.0098, 0.7673, 0.3005], ["O", 0.9662, 0.549, 0.8407], ["O", 0.4386, 0.2514, 0.8122], ["O", 0.6305, 0.6512, 0.5522], ["O", 0.856, 0.2351, 0.6948], ["O", 0.4096, 0.4728, 0.6665], ["O", 0.1335, 0.4103, 0.7319], ["O", 0.8225, 0.5871, 0.2366], ["O", 0.6716, 0.1168, 0.505], ["O", 0.1045, 0.9418, 0.7099], ["Si", 0.35, 0.2588, 0.4927], ["O", 0.5313, 0.3958, 0.7312], ["O", 0.2197, 0.678, 0.8849], ["Si", 0.088, 0.5293, 0.8671], ["O", 0.7289, 0.0217, 0.4253], ["O", 0.6996, 0.3979, 0.5247], ["H", 0.0693, 0.7378, 0.2034], ["H", 0.5362, 0.3213, 0.2856], ["H", 0.4744, 0.3101, 0.232], ["H", 0.7294, 0.5034, 0.2323], ["H", 0.3084, 0.7049, 0.8687], ["H", 0.5607, 0.7843, 0.8646], ["H", 0.2364, 0.0795, 0.9002], ["H", 0.9139, 0.3725, 0.9148]]}, "definitions": "The barrier for holes is the channel's valence edge less the insulator's, and that for electrons is the insulator's conduction edge less the channel's. By our own rule, the glass's valence edge passes over one filled level for every 20 anions, which in oxides usually puts it 0.2 to 0.7 eV under the highest, and with nitrogen can put it further. Its conduction edge passes over up to as many empty levels that are spread over fewer than ten atoms.", "run_times": ["r²SCAN and HSE06 on the channel in our DFT code, 2 runs (3 to 12 atoms): 22 to 28 s each on 16 vCPUs (AMD EPYC, Intel Xeon).", "melt, quench and vibrations of the glass with PET-MAD, 6 runs (116 atoms): 928 to 2,333 s each on 4 vCPUs (AMD EPYC, Intel Xeon).", "r²SCAN relaxation of the glass in our DFT code, 6 runs (116 atoms): 116 to 770 s each on 16 vCPUs (AMD EPYC, Intel Xeon).", "levels of the glass in our DFT code, once with HSE06 and twice with dielectric-dependent PBE0, 6 runs (116 atoms): 387 to 1,150 s each on 16 vCPUs (AMD EPYC, Intel Xeon).", "melt and quench of the film with PET-MAD, 16 runs (128 atoms): 1,965 to 2,548 s each on 4 vCPUs (AMD EPYC).", "relaxation of the sheet on the film with PET-MAD and D3, 16 runs (164 atoms): 379 to 715 s each on 4 vCPUs (AMD EPYC).", "r²SCAN+rVV10 relaxation of the stack in our DFT code, 16 runs (164 atoms): 47 to 336 s each on 16 vCPUs (AMD EPYC, Intel Xeon)."]}